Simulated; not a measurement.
{"material": "amorphous Zr₀.₉Sc₀.₁O₁.₉₅ on GaN", "family": "amorphous insulators on GaN and silicon carbide", "design": {"channel": "GaN", "host": "Zr", "guest": "Sc", "share": 0.1, "nitrogen": 0}, "what": "one periodic stack of amorphous Zr₀.₉Sc₀.₁O₁.₉₅ and GaN(0001), with two interfaces", "formula": "Ga120Sc4Zr32H18N120O79", "method": "Quenched from the melt with the learned potential PET-MAD, and partly relaxed in r²SCAN with the channel's inner planes held. The barriers use this stack's line-up, HSE06 edges for the channel, and dielectric-dependent PBE0 edges for the vibrating glass. The channel is two mirrored halves, whose backs are capped with hydrogen and face each other across a gap.", "check_against_measurements": {"summary": "Barriers for holes were compared with 18 photoemission values from three groups, mostly of simple oxides on GaN. A change of insulator within one group's values was 0.63 eV off, against 1.03 eV for predicting no change, but among the metal oxides alone it was hardly better than predicting no change. Barriers for electrons failed the same check (1.6 eV off, no better than no change), and oxynitrides, the interface's own dipole and the other properties are unchecked.", "properties": {"barrier for holes": {"bar": "missed, with an error in a change of 0.63 eV, where 0.5 was allowed and predicting no change gives 1.03", "least_change_taken_as_resolved": "0.65 eV"}}, "failed": {"barrier for electrons": "an error in a change of 1.63 eV, against a bar of 0.50 and 1.60 for predicting no change"}}, "known_limit": "Against 12 measured cases on GaN and SiC, ten of this method's conduction edges were within about 0.8 eV, as often high as low. MgO's was about 3 eV too low, and that of an oxide of Al and Ti 1.5 eV too high. So a change in the barrier for electrons between insulators was no better than predicting none.", "caveats": ["By our own rule, a cell is partly crystallised if its cations' strongest Bragg peak is over half a perfect crystal's. Glassy ones have 0.15 to 0.4 of it, and some lie between.", "The hybrid's gaps of these glasses can miss those of real films by about 2 eV either way. Silica's is 9.9 eV against a measured 8.9 (Afanas'ev and Stesmans, 2000), and MgO's barriers on GaN are 2.3 eV for holes and 0.1 for electrons, against a measured 1.2 and 2.8 (Supardan and colleagues, 2019)."], "against_photoemission": "This very pair wasn't compared. In the check's ZrO₂ on GaN, the insulator's conduction edge over the channel's valence edge is 0.32 eV below one group's measured value, and the barrier for holes is 0.75 eV above one group's measured value. This design may miss by another amount.", "quench_ps": 13.8, "partly_crystallised": false, "strongest_bragg_peak_of_the_cations": 0.349, "barriers_ev": {"electrons": 1.359, "holes": 1.108}, "r2scan_gap_at_one_k_point_ev": 2.375, "largest_force_left_ev_angstrom": 0.11, "structure_from_learned_potential": {"lattice_angstrom": [[9.567, 5.524, 0.0], [-9.567, 5.524, 0.0], [0.0, 0.0, 44.742]], "sites_fractional": [["Ga", 0.0037, 0.5039, 0.6263], ["Ga", 0.1684, 0.8373, 0.6281], ["Ga", 0.003, 0.0017, 0.627], ["Ga", 0.1702, 0.3358, 0.6268], ["Ga", 0.3373, 0.6697, 0.6248], ["Ga", 0.3339, 0.1716, 0.6285], ["Ga", 0.5034, 0.5039, 0.6278], ["Ga", 0.6691, 0.8364, 0.6274], ["Ga", 0.4996, 0.0003, 0.6248], ["Ga", 0.67, 0.3386, 0.6263], ["Ga", 0.8379, 0.6707, 0.6278], ["Ga", 0.8327, 0.1703, 0.6266], ["N", 0.1698, 0.6714, 0.6127], ["N", 0.3339, 0.0045, 0.6133], ["N", 0.1669, 0.1687, 0.6127], ["N", 0.3366, 0.5019, 0.6124], ["N", 0.5037, 0.8356, 0.6118], ["N", 0.5022, 0.3366, 0.6133], ["N", 0.6713, 0.671, 0.613], ["N", 0.8355, 0.0036, 0.6133], ["N", 0.6667, 0.1697, 0.6122], ["N", 0.8371, 0.5045, 0.6127], ["N", 0.0017, 0.8356, 0.6127], ["N", 0.0016, 0.3352, 0.6131], ["Ga", 0.1669, 0.6677, 0.569], ["Ga", 0.3327, 0.0007, 0.5694], ["Ga", 0.1667, 0.1667, 0.5692], ["Ga", 0.3341, 0.4999, 0.5689], ["Ga", 0.501, 0.8336, 0.5685], ["Ga", 0.4999, 0.3336, 0.5695], ["Ga", 0.6675, 0.6672, 0.5695], ["Ga", 0.8336, 0.0002, 0.5694], ["Ga", 0.6669, 0.1673, 0.5687], ["Ga", 0.8338, 0.5009, 0.5691], ["Ga", 1.0, 0.8334, 0.5693], ["Ga", 0.0004, 0.3335, 0.5692], ["N", 0.0, 0.5, 0.5547], ["N", 0.1667, 0.8333, 0.5547], ["N", 0.0, 0.0, 0.5547], ["N", 0.1667, 0.3333, 0.5547], ["N", 0.3333, 0.6667, 0.5547], ["N", 0.3333, 0.1667, 0.5547], ["N", 0.5, 0.5, 0.5547], ["N", 0.6667, 0.8333, 0.5547], ["N", 0.5, 0.0, 0.5547], ["N", 0.6667, 0.3333, 0.5547], ["N", 0.8333, 0.6667, 0.5547], ["N", 0.8333, 0.1667, 0.5547], ["Ga", 0.0, 0.5, 0.511], ["Ga", 0.1667, 0.8333, 0.511], ["Ga", 0.0, 0.0, 0.511], ["Ga", 0.1667, 0.3333, 0.511], ["Ga", 0.3333, 0.6667, 0.511], ["Ga", 0.3333, 0.1667, 0.511], ["Ga", 0.5, 0.5, 0.511], ["Ga", 0.6667, 0.8333, 0.511], ["Ga", 0.5, 0.0, 0.511], ["Ga", 0.6667, 0.3333, 0.511], ["Ga", 0.8333, 0.6667, 0.511], ["Ga", 0.8333, 0.1667, 0.511], ["N", 0.1667, 0.6667, 0.4967], ["N", 0.3333, 1.0, 0.4967], ["N", 0.1667, 0.1667, 0.4967], ["N", 0.3333, 0.5, 0.4967], ["N", 0.5, 0.8333, 0.4967], ["N", 0.5, 0.3333, 0.4967], ["N", 0.6667, 0.6667, 0.4967], ["N", 0.8333, 1.0, 0.4967], ["N", 0.6667, 0.1667, 0.4967], ["N", 0.8333, 0.5, 0.4967], ["N", 0.0, 0.8333, 0.4967], ["N", 1.0, 0.3333, 0.4967], ["Ga", 0.1667, 0.6667, 0.453], ["Ga", 0.3333, 1.0, 0.453], ["Ga", 0.1667, 0.1667, 0.453], ["Ga", 0.3333, 0.5, 0.453], ["Ga", 0.5, 0.8333, 0.453], ["Ga", 0.5, 0.3333, 0.453], ["Ga", 0.6667, 0.6667, 0.453], ["Ga", 0.8333, 1.0, 0.453], ["Ga", 0.6667, 0.1667, 0.453], ["Ga", 0.8333, 0.5, 0.453], ["Ga", 0.0, 0.8333, 0.453], ["Ga", 1.0, 0.3333, 0.453], ["N", 0.0, 0.5, 0.4386], ["N", 0.1667, 0.8333, 0.4386], ["N", 0.0, 0.0, 0.4386], ["N", 0.1667, 0.3333, 0.4386], ["N", 0.3333, 0.6667, 0.4386], ["N", 0.3333, 0.1667, 0.4386], ["N", 0.5, 0.5, 0.4386], ["N", 0.6667, 0.8333, 0.4386], ["N", 0.5, 0.0, 0.4386], ["N", 0.6667, 0.3333, 0.4386], ["N", 0.8333, 0.6667, 0.4386], ["N", 0.8333, 0.1667, 0.4386], ["Ga", 0.0, 0.5, 0.3949], ["Ga", 0.1667, 0.8333, 0.3949], ["Ga", 0.0, 0.0, 0.3949], ["Ga", 0.1667, 0.3333, 0.3949], ["Ga", 0.3333, 0.6667, 0.3949], ["Ga", 0.3333, 0.1667, 0.3949], ["Ga", 0.5, 0.5, 0.3949], ["Ga", 0.6667, 0.8333, 0.3949], ["Ga", 0.5, 0.0, 0.3949], ["Ga", 0.6667, 0.3333, 0.3949], ["Ga", 0.8333, 0.6667, 0.3949], ["Ga", 0.8333, 0.1667, 0.3949], ["N", 0.1667, 0.6667, 0.3806], ["N", 0.3333, 1.0, 0.3806], ["N", 0.1667, 0.1667, 0.3806], ["N", 0.3333, 0.5, 0.3806], ["N", 0.5, 0.8333, 0.3806], ["N", 0.5, 0.3333, 0.3806], ["N", 0.6667, 0.6667, 0.3806], ["N", 0.8333, 1.0, 0.3806], ["N", 0.6667, 0.1667, 0.3806], ["N", 0.8333, 0.5, 0.3806], ["N", 0.0, 0.8333, 0.3806], ["N", 1.0, 0.3333, 0.3806], ["H", 0.3333, 1.0, 0.3578], ["H", 0.1667, 0.1667, 0.3578], ["H", 0.3333, 0.5, 0.3578], ["H", 0.5, 0.8333, 0.3578], ["H", 0.6667, 0.6667, 0.3578], ["H", 0.6667, 0.1667, 0.3578], ["H", 0.8333, 0.5, 0.3578], ["H", 0.0, 0.8333, 0.3578], ["H", 1.0, 0.3333, 0.3578], ["Ga", 0.0038, 0.5039, 0.0006], ["Ga", 0.1687, 0.8316, 0.0002], ["Ga", 0.0009, 0.9994, 0.9996], ["Ga", 0.169, 0.3287, 0.9994], ["Ga", 0.3415, 0.6708, 0.9963], ["Ga", 0.3287, 0.1601, 0.9965], ["Ga", 0.5021, 0.5013, 0.0064], ["Ga", 0.671, 0.8388, 0.9999], ["Ga", 0.5041, 0.0007, 0.0007], ["Ga", 0.6728, 0.3374, 0.9995], ["Ga", 0.8386, 0.6707, 0.0011], ["Ga", 0.8364, 0.1679, 0.9998], ["N", 0.1739, 0.6664, 0.0139], ["N", 0.3373, 0.002, 0.014], ["N", 0.1701, 0.1657, 0.0142], ["N", 0.3337, 0.4998, 0.0133], ["N", 0.5025, 0.8347, 0.0146], ["N", 0.4993, 0.3306, 0.0122], ["N", 0.6687, 0.6692, 0.0144], ["N", 0.8372, 0.0033, 0.0147], ["N", 0.6695, 0.1694, 0.0141], ["N", 0.836, 0.5018, 0.0152], ["N", 0.0043, 0.8356, 0.0149], ["N", 0.0047, 0.3352, 0.0139], ["Ga", 0.1682, 0.6668, 0.0574], ["Ga", 0.3339, 0.0005, 0.0575], ["Ga", 0.1674, 0.1664, 0.0575], ["Ga", 0.3313, 0.5004, 0.0579], ["Ga", 0.4997, 0.8332, 0.0577], ["Ga", 0.4993, 0.3306, 0.0578], ["Ga", 0.6684, 0.6688, 0.0587], ["Ga", 0.8343, 0.0009, 0.0579], ["Ga", 0.6673, 0.1667, 0.0578], ["Ga", 0.8339, 0.5, 0.0582], ["Ga", 0.0013, 0.8344, 0.0581], ["Ga", 0.0005, 0.3334, 0.0576], ["N", 0.0, 0.5, 0.0724], ["N", 0.1667, 0.8333, 0.0724], ["N", 0.0, 0.0, 0.0724], ["N", 0.1667, 0.3333, 0.0724], ["N", 0.3333, 0.6667, 0.0724], ["N", 0.3333, 0.1667, 0.0724], ["N", 0.5, 0.5, 0.0724], ["N", 0.6667, 0.8333, 0.0724], ["N", 0.5, 0.0, 0.0724], ["N", 0.6667, 0.3333, 0.0724], ["N", 0.8333, 0.6667, 0.0724], ["N", 0.8333, 0.1667, 0.0724], ["Ga", 0.0, 0.5, 0.1161], ["Ga", 0.1667, 0.8333, 0.1161], ["Ga", 0.0, 0.0, 0.1161], ["Ga", 0.1667, 0.3333, 0.1161], ["Ga", 0.3333, 0.6667, 0.1161], ["Ga", 0.3333, 0.1667, 0.1161], ["Ga", 0.5, 0.5, 0.1161], ["Ga", 0.6667, 0.8333, 0.1161], ["Ga", 0.5, 0.0, 0.1161], ["Ga", 0.6667, 0.3333, 0.1161], ["Ga", 0.8333, 0.6667, 0.1161], ["Ga", 0.8333, 0.1667, 0.1161], ["N", 0.1667, 0.6667, 0.1304], ["N", 0.3333, 1.0, 0.1304], ["N", 0.1667, 0.1667, 0.1304], ["N", 0.3333, 0.5, 0.1304], ["N", 0.5, 0.8333, 0.1304], ["N", 0.5, 0.3333, 0.1304], ["N", 0.6667, 0.6667, 0.1304], ["N", 0.8333, 1.0, 0.1304], ["N", 0.6667, 0.1667, 0.1304], ["N", 0.8333, 0.5, 0.1304], ["N", 0.0, 0.8333, 0.1304], ["N", 1.0, 0.3333, 0.1304], ["Ga", 0.1667, 0.6667, 0.1741], ["Ga", 0.3333, 1.0, 0.1741], ["Ga", 0.1667, 0.1667, 0.1741], ["Ga", 0.3333, 0.5, 0.1741], ["Ga", 0.5, 0.8333, 0.1741], ["Ga", 0.5, 0.3333, 0.1741], ["Ga", 0.6667, 0.6667, 0.1741], ["Ga", 0.8333, 1.0, 0.1741], ["Ga", 0.6667, 0.1667, 0.1741], ["Ga", 0.8333, 0.5, 0.1741], ["Ga", 0.0, 0.8333, 0.1741], ["Ga", 1.0, 0.3333, 0.1741], ["N", 0.0, 0.5, 0.1884], ["N", 0.1667, 0.8333, 0.1884], ["N", 0.0, 0.0, 0.1884], ["N", 0.1667, 0.3333, 0.1884], ["N", 0.3333, 0.6667, 0.1884], ["N", 0.3333, 0.1667, 0.1884], ["N", 0.5, 0.5, 0.1884], ["N", 0.6667, 0.8333, 0.1884], ["N", 0.5, 0.0, 0.1884], ["N", 0.6667, 0.3333, 0.1884], ["N", 0.8333, 0.6667, 0.1884], ["N", 0.8333, 0.1667, 0.1884], ["Ga", 0.0, 0.5, 0.2322], ["Ga", 0.1667, 0.8333, 0.2322], ["Ga", 0.0, 0.0, 0.2322], ["Ga", 0.1667, 0.3333, 0.2322], ["Ga", 0.3333, 0.6667, 0.2322], ["Ga", 0.3333, 0.1667, 0.2322], ["Ga", 0.5, 0.5, 0.2322], ["Ga", 0.6667, 0.8333, 0.2322], ["Ga", 0.5, 0.0, 0.2322], ["Ga", 0.6667, 0.3333, 0.2322], ["Ga", 0.8333, 0.6667, 0.2322], ["Ga", 0.8333, 0.1667, 0.2322], ["N", 0.1667, 0.6667, 0.2465], ["N", 0.3333, 1.0, 0.2465], ["N", 0.1667, 0.1667, 0.2465], ["N", 0.3333, 0.5, 0.2465], ["N", 0.5, 0.8333, 0.2465], ["N", 0.5, 0.3333, 0.2465], ["N", 0.6667, 0.6667, 0.2465], ["N", 0.8333, 1.0, 0.2465], ["N", 0.6667, 0.1667, 0.2465], ["N", 0.8333, 0.5, 0.2465], ["N", 0.0, 0.8333, 0.2465], ["N", 1.0, 0.3333, 0.2465], ["H", 0.3333, 1.0, 0.2693], ["H", 0.1667, 0.1667, 0.2693], ["H", 0.3333, 0.5, 0.2693], ["H", 0.5, 0.8333, 0.2693], ["H", 0.6667, 0.6667, 0.2693], ["H", 0.6667, 0.1667, 0.2693], ["H", 0.8333, 0.5, 0.2693], ["H", 0.0, 0.8333, 0.2693], ["H", 1.0, 0.3333, 0.2693], ["O", 0.2873, 0.4452, 0.722], ["O", 0.6538, 0.7837, 0.8954], ["Zr", 0.5908, 0.3828, 0.7529], ["O", 0.687, 0.3477, 0.958], ["O", 0.0274, 0.2027, 0.7147], ["Zr", 0.0407, 0.8209, 0.8793], ["O", 0.1911, 0.8269, 0.9603], ["Zr", 0.8847, 0.1384, 0.8143], ["O", 0.4189, 0.8297, 0.8391], ["O", 0.9609, 0.9483, 0.8946], ["O", 0.969, 0.6719, 0.7208], ["O", 0.3089, 0.7015, 0.7223], ["O", 0.1489, 0.2928, 0.7791], ["O", 0.6963, 0.3392, 0.6676], ["Zr", 0.6732, 0.6623, 0.6939], ["O", 0.9963, 0.5008, 0.959], ["O", 0.6695, 0.8387, 0.6695], ["O", 0.0212, 0.6568, 0.7885], ["O", 0.5494, 0.7151, 0.7197], ["O", 0.3764, 0.5735, 0.8766], ["Zr", 0.114, 0.6705, 0.7499], ["O", 0.8415, 0.6669, 0.961], ["Zr", 0.0205, 0.351, 0.9377], ["O", 0.688, 0.0286, 0.9094], ["O", 0.1819, 0.8158, 0.8516], ["O", 0.4828, 0.033, 0.725], ["Zr", 0.1266, 0.1065, 0.9272], ["O", 0.2009, 0.8661, 0.734], ["Zr", 0.3364, 0.9653, 0.8237], ["Zr", 0.9341, 0.4234, 0.8698], ["O", 0.016, 0.2008, 0.9053], ["Zr", 0.8401, 0.5347, 0.9336], ["O", 0.6175, 0.6649, 0.8302], ["O", 0.4093, 0.9422, 0.7813], ["O", 0.5283, 0.5292, 0.6682], ["Zr", 0.0557, 0.8697, 0.7012], ["O", 0.8104, 0.7337, 0.7815], ["Zr", 0.1882, 0.5156, 0.6921], ["O", 0.5973, 0.2144, 0.7728], ["O", 0.4196, 0.2543, 0.7291], ["O", 0.1177, 0.4686, 0.9001], ["Zr", 0.1856, 0.16, 0.809], ["Zr", 0.5425, 0.8167, 0.9298], ["O", 0.6144, 0.8483, 0.7747], ["O", 0.5164, 0.0099, 0.9579], ["O", 0.1287, 0.5134, 0.8466], ["Zr", 0.2509, 0.2497, 0.7026], ["O", 0.8093, 0.1577, 0.6684], ["Zr", 0.2094, 0.3747, 0.8751], ["Sc", 0.0054, 0.3004, 0.7518], ["O", 0.8376, 0.1099, 0.7634], ["O", 0.3901, 0.271, 0.7905], ["Zr", 0.402, 0.6071, 0.7525], ["Zr", 0.4229, 0.2217, 0.8736], ["Zr", 0.6542, 0.6244, 0.8745], ["Zr", 0.6421, 0.1605, 0.6923], ["O", 0.3916, 0.6801, 0.9571], ["Zr", 0.6182, 0.0421, 0.7622], ["O", 0.974, 0.0237, 0.7966], ["Zr", 0.3304, 0.0548, 0.7516], ["Zr", 0.4829, 0.8332, 0.6962], ["Zr", 0.8693, 0.0388, 0.6948], ["O", 0.6804, 0.8592, 0.96], ["Zr", 0.3279, 0.9613, 0.9338], ["O", 0.2173, 0.9998, 0.7912], ["O", 0.7633, 0.9508, 0.8422], ["O", 0.1856, 0.3579, 0.6682], ["O", 0.3438, 0.6765, 0.6666], ["O", 0.987, 0.6369, 0.8979], ["O", 0.3212, 0.1957, 0.6684], ["O", 0.1666, 0.0617, 0.7237], ["O", 0.2909, 0.3789, 0.8304], ["O", 0.5074, 0.1453, 0.8402], ["Sc", 0.8329, 0.901, 0.7646], ["O", 0.8587, 0.8699, 0.7192], ["O", 0.1568, 0.8482, 0.6685], ["O", 0.9961, 0.9963, 0.6689], ["O", 0.195, 0.5527, 0.7682], ["O", 0.6802, 0.0058, 0.7153], ["O", 0.2587, 0.0954, 0.8458], ["O", 0.372, 0.8322, 0.9069], ["O", 0.8451, 0.224, 0.8566], ["O", 0.3028, 0.1271, 0.9555], ["O", 0.0272, 0.4754, 0.7239], ["O", 0.5011, 0.156, 0.907], ["O", 0.0052, 0.0063, 0.9593], ["O", 0.5127, 0.5137, 0.7632], ["Zr", 0.6694, 0.1816, 0.932], ["Zr", 0.8353, 0.027, 0.8839], ["O", 0.8261, 0.4564, 0.8392], ["O", 0.9508, 0.3385, 0.7971], ["O", 0.8386, 0.3479, 0.9107], ["O", 0.7472, 0.3096, 0.7236], ["O", 0.2012, 0.9842, 0.9045], ["Zr", 0.8555, 0.6338, 0.8109], ["Sc", 0.6799, 0.2699, 0.8169], ["Sc", 0.289, 0.6964, 0.873], ["O", 0.5037, 0.9884, 0.6664], ["O", 0.8602, 0.7201, 0.8533], ["O", 0.8384, 0.1965, 0.9586], ["O", 0.673, 0.4536, 0.7972], ["O", 0.6724, 0.0755, 0.8079], ["O", 0.0146, 0.506, 0.6679], ["Zr", 0.5761, 0.8215, 0.8197], ["O", 0.3984, 0.6062, 0.8], ["O", 0.291, 0.2728, 0.8964], ["O", 0.6954, 0.5185, 0.719], ["O", 0.1579, 0.31, 0.9578], ["Zr", 0.8578, 0.4892, 0.6981], ["Zr", 0.4835, 0.4693, 0.8104], ["Zr", 0.1697, 0.4533, 0.8071], ["O", 0.8428, 0.6683, 0.67], ["O", 0.6951, 0.5249, 0.905], ["O", 0.06, 0.207, 0.8415], ["O", 0.53, 0.4145, 0.8546]]}, "structure_after_r2scan": {"lattice_angstrom": [[9.567, 5.524, 0.0], [-9.567, 5.524, 0.0], [0.0, 0.0, 44.742]], "sites_fractional": [["Ga", 0.0007, 0.5021, 0.6263], ["Ga", 0.1661, 0.8354, 0.6285], ["Ga", 0.0017, 0.9998, 0.6272], ["Ga", 0.1671, 0.3333, 0.6268], ["Ga", 0.3348, 0.6677, 0.6255], ["Ga", 0.3315, 0.1697, 0.6284], ["Ga", 0.5005, 0.5018, 0.6277], ["Ga", 0.6669, 0.8342, 0.6275], ["Ga", 0.4972, 0.9979, 0.6252], ["Ga", 0.6673, 0.3351, 0.6267], ["Ga", 0.8352, 0.6684, 0.6279], ["Ga", 0.8302, 0.1682, 0.6269], ["N", 0.1677, 0.6697, 0.6129], ["N", 0.3319, 0.0025, 0.6134], ["N", 0.1648, 0.167, 0.6126], ["N", 0.3337, 0.5001, 0.6125], ["N", 0.5015, 0.8333, 0.6121], ["N", 0.5005, 0.3349, 0.6135], ["N", 0.669, 0.669, 0.613], ["N", 0.834, 0.002, 0.6135], ["N", 0.6644, 0.1668, 0.6123], ["N", 0.834, 0.5019, 0.6129], ["N", 0.9997, 0.8336, 0.6128], ["N", 0.9987, 0.3334, 0.6131], ["Ga", 0.1668, 0.6677, 0.5692], ["Ga", 0.3325, 0.0005, 0.5695], ["Ga", 0.1664, 0.1666, 0.5692], ["Ga", 0.3337, 0.4998, 0.5691], ["Ga", 0.5007, 0.8332, 0.5687], ["Ga", 0.4998, 0.3335, 0.5696], ["Ga", 0.6673, 0.667, 0.5695], ["Ga", 0.8336, 0.0001, 0.5695], ["Ga", 0.6666, 0.1669, 0.5688], ["Ga", 0.8334, 0.5007, 0.5692], ["Ga", 0.9998, 0.8332, 0.5694], ["Ga", 0.9999, 0.3332, 0.5692], ["N", 0.0, 0.5, 0.5547], ["N", 0.1667, 0.8333, 0.5547], ["N", 0.0, 0.0, 0.5547], ["N", 0.1667, 0.3333, 0.5547], ["N", 0.3333, 0.6667, 0.5547], ["N", 0.3333, 0.1667, 0.5547], ["N", 0.5, 0.5, 0.5547], ["N", 0.6667, 0.8333, 0.5547], ["N", 0.5, 0.0, 0.5547], ["N", 0.6667, 0.3333, 0.5547], ["N", 0.8333, 0.6667, 0.5547], ["N", 0.8333, 0.1667, 0.5547], ["Ga", 0.0, 0.5, 0.511], ["Ga", 0.1667, 0.8333, 0.511], ["Ga", 0.0, 0.0, 0.511], ["Ga", 0.1667, 0.3333, 0.511], ["Ga", 0.3333, 0.6667, 0.511], ["Ga", 0.3333, 0.1667, 0.511], ["Ga", 0.5, 0.5, 0.511], ["Ga", 0.6667, 0.8333, 0.511], ["Ga", 0.5, 0.0, 0.511], ["Ga", 0.6667, 0.3333, 0.511], ["Ga", 0.8333, 0.6667, 0.511], ["Ga", 0.8333, 0.1667, 0.511], ["N", 0.1667, 0.6667, 0.4967], ["N", 0.3333, 1.0, 0.4967], ["N", 0.1667, 0.1667, 0.4967], ["N", 0.3333, 0.5, 0.4967], ["N", 0.5, 0.8333, 0.4967], ["N", 0.5, 0.3333, 0.4967], ["N", 0.6667, 0.6667, 0.4967], ["N", 0.8333, 1.0, 0.4967], ["N", 0.6667, 0.1667, 0.4967], ["N", 0.8333, 0.5, 0.4967], ["N", 0.0, 0.8333, 0.4967], ["N", 1.0, 0.3333, 0.4967], ["Ga", 0.1667, 0.6667, 0.453], ["Ga", 0.3333, 1.0, 0.453], ["Ga", 0.1667, 0.1667, 0.453], ["Ga", 0.3333, 0.5, 0.453], ["Ga", 0.5, 0.8333, 0.453], ["Ga", 0.5, 0.3333, 0.453], ["Ga", 0.6667, 0.6667, 0.453], ["Ga", 0.8333, 1.0, 0.453], ["Ga", 0.6667, 0.1667, 0.453], ["Ga", 0.8333, 0.5, 0.453], ["Ga", 0.0, 0.8333, 0.453], ["Ga", 1.0, 0.3333, 0.453], ["N", 0.0, 0.5, 0.4386], ["N", 0.1667, 0.8333, 0.4386], ["N", 0.0, 0.0, 0.4386], ["N", 0.1667, 0.3333, 0.4386], ["N", 0.3333, 0.6667, 0.4386], ["N", 0.3333, 0.1667, 0.4386], ["N", 0.5, 0.5, 0.4386], ["N", 0.6667, 0.8333, 0.4386], ["N", 0.5, 0.0, 0.4386], ["N", 0.6667, 0.3333, 0.4386], ["N", 0.8333, 0.6667, 0.4386], ["N", 0.8333, 0.1667, 0.4386], ["Ga", 0.0, 0.5, 0.3949], ["Ga", 0.1667, 0.8333, 0.3949], ["Ga", 0.0, 0.0, 0.3949], ["Ga", 0.1667, 0.3333, 0.3949], ["Ga", 0.3333, 0.6667, 0.3949], ["Ga", 0.3333, 0.1667, 0.3949], ["Ga", 0.5, 0.5, 0.3949], ["Ga", 0.6667, 0.8333, 0.3949], ["Ga", 0.5, 0.0, 0.3949], ["Ga", 0.6667, 0.3333, 0.3949], ["Ga", 0.8333, 0.6667, 0.3949], ["Ga", 0.8333, 0.1667, 0.3949], ["N", 0.1667, 0.6667, 0.3806], ["N", 0.3333, 1.0, 0.3806], ["N", 0.1667, 0.1667, 0.3806], ["N", 0.3333, 0.5, 0.3806], ["N", 0.5, 0.8333, 0.3806], ["N", 0.5, 0.3333, 0.3806], ["N", 0.6667, 0.6667, 0.3806], ["N", 0.8333, 1.0, 0.3806], ["N", 0.6667, 0.1667, 0.3806], ["N", 0.8333, 0.5, 0.3806], ["N", 0.0, 0.8333, 0.3806], ["N", 1.0, 0.3333, 0.3806], ["H", 0.3333, 1.0, 0.3578], ["H", 0.1667, 0.1667, 0.3578], ["H", 0.3333, 0.5, 0.3578], ["H", 0.5, 0.8333, 0.3578], ["H", 0.6667, 0.6667, 0.3578], ["H", 0.6667, 0.1667, 0.3578], ["H", 0.8333, 0.5, 0.3578], ["H", 0.0, 0.8333, 0.3578], ["H", 1.0, 0.3333, 0.3578], ["Ga", 0.9993, 0.5026, 0.0002], ["Ga", 0.1656, 0.8291, 0.0004], ["Ga", 0.9977, 0.9972, 0.0001], ["Ga", 0.1657, 0.3273, 0.9994], ["Ga", 0.339, 0.6677, 0.9973], ["Ga", 0.3258, 0.158, 0.9966], ["Ga", 0.5, 0.5, 0.0061], ["Ga", 0.6689, 0.8367, 0.0004], ["Ga", 0.5014, 0.9981, 0.0008], ["Ga", 0.6691, 0.3336, 0.9991], ["Ga", 0.8342, 0.6674, 0.0003], ["Ga", 0.8334, 0.166, 0.9996], ["N", 0.1706, 0.6638, 0.0139], ["N", 0.3345, 0.9995, 0.0139], ["N", 0.1674, 0.1641, 0.0142], ["N", 0.3311, 0.4969, 0.0138], ["N", 0.5004, 0.833, 0.0149], ["N", 0.4968, 0.3288, 0.0122], ["N", 0.6666, 0.6674, 0.0147], ["N", 0.8352, 0.0026, 0.0149], ["N", 0.6668, 0.1668, 0.0142], ["N", 0.8319, 0.4991, 0.0149], ["N", 0.0003, 0.832, 0.0146], ["N", 0.0014, 0.334, 0.0137], ["Ga", 0.1676, 0.6662, 0.0574], ["Ga", 0.3335, 0.0002, 0.0575], ["Ga", 0.167, 0.1663, 0.0575], ["Ga", 0.3311, 0.4999, 0.0581], ["Ga", 0.4996, 0.8332, 0.0579], ["Ga", 0.4991, 0.3305, 0.0576], ["Ga", 0.6682, 0.6684, 0.0586], ["Ga", 0.834, 0.001, 0.058], ["Ga", 0.6669, 0.1664, 0.0577], ["Ga", 0.8334, 0.4998, 0.058], ["Ga", 0.0005, 0.8336, 0.0579], ["Ga", 0.0, 0.3334, 0.0574], ["N", 0.0, 0.5, 0.0724], ["N", 0.1667, 0.8333, 0.0724], ["N", 0.0, 0.0, 0.0724], ["N", 0.1667, 0.3333, 0.0724], ["N", 0.3333, 0.6667, 0.0724], ["N", 0.3333, 0.1667, 0.0724], ["N", 0.5, 0.5, 0.0724], ["N", 0.6667, 0.8333, 0.0724], ["N", 0.5, 0.0, 0.0724], ["N", 0.6667, 0.3333, 0.0724], ["N", 0.8333, 0.6667, 0.0724], ["N", 0.8333, 0.1667, 0.0724], ["Ga", 0.0, 0.5, 0.1161], ["Ga", 0.1667, 0.8333, 0.1161], ["Ga", 0.0, 0.0, 0.1161], ["Ga", 0.1667, 0.3333, 0.1161], ["Ga", 0.3333, 0.6667, 0.1161], ["Ga", 0.3333, 0.1667, 0.1161], ["Ga", 0.5, 0.5, 0.1161], ["Ga", 0.6667, 0.8333, 0.1161], ["Ga", 0.5, 0.0, 0.1161], ["Ga", 0.6667, 0.3333, 0.1161], ["Ga", 0.8333, 0.6667, 0.1161], ["Ga", 0.8333, 0.1667, 0.1161], ["N", 0.1667, 0.6667, 0.1304], ["N", 0.3333, 1.0, 0.1304], ["N", 0.1667, 0.1667, 0.1304], ["N", 0.3333, 0.5, 0.1304], ["N", 0.5, 0.8333, 0.1304], ["N", 0.5, 0.3333, 0.1304], ["N", 0.6667, 0.6667, 0.1304], ["N", 0.8333, 1.0, 0.1304], ["N", 0.6667, 0.1667, 0.1304], ["N", 0.8333, 0.5, 0.1304], ["N", 0.0, 0.8333, 0.1304], ["N", 1.0, 0.3333, 0.1304], ["Ga", 0.1667, 0.6667, 0.1741], ["Ga", 0.3333, 1.0, 0.1741], ["Ga", 0.1667, 0.1667, 0.1741], ["Ga", 0.3333, 0.5, 0.1741], ["Ga", 0.5, 0.8333, 0.1741], ["Ga", 0.5, 0.3333, 0.1741], ["Ga", 0.6667, 0.6667, 0.1741], ["Ga", 0.8333, 1.0, 0.1741], ["Ga", 0.6667, 0.1667, 0.1741], ["Ga", 0.8333, 0.5, 0.1741], ["Ga", 0.0, 0.8333, 0.1741], ["Ga", 1.0, 0.3333, 0.1741], ["N", 0.0, 0.5, 0.1884], ["N", 0.1667, 0.8333, 0.1884], ["N", 0.0, 0.0, 0.1884], ["N", 0.1667, 0.3333, 0.1884], ["N", 0.3333, 0.6667, 0.1884], ["N", 0.3333, 0.1667, 0.1884], ["N", 0.5, 0.5, 0.1884], ["N", 0.6667, 0.8333, 0.1884], ["N", 0.5, 0.0, 0.1884], ["N", 0.6667, 0.3333, 0.1884], ["N", 0.8333, 0.6667, 0.1884], ["N", 0.8333, 0.1667, 0.1884], ["Ga", 0.0, 0.5, 0.2322], ["Ga", 0.1667, 0.8333, 0.2322], ["Ga", 0.0, 0.0, 0.2322], ["Ga", 0.1667, 0.3333, 0.2322], ["Ga", 0.3333, 0.6667, 0.2322], ["Ga", 0.3333, 0.1667, 0.2322], ["Ga", 0.5, 0.5, 0.2322], ["Ga", 0.6667, 0.8333, 0.2322], ["Ga", 0.5, 0.0, 0.2322], ["Ga", 0.6667, 0.3333, 0.2322], ["Ga", 0.8333, 0.6667, 0.2322], ["Ga", 0.8333, 0.1667, 0.2322], ["N", 0.1667, 0.6667, 0.2465], ["N", 0.3333, 1.0, 0.2465], ["N", 0.1667, 0.1667, 0.2465], ["N", 0.3333, 0.5, 0.2465], ["N", 0.5, 0.8333, 0.2465], ["N", 0.5, 0.3333, 0.2465], ["N", 0.6667, 0.6667, 0.2465], ["N", 0.8333, 1.0, 0.2465], ["N", 0.6667, 0.1667, 0.2465], ["N", 0.8333, 0.5, 0.2465], ["N", 0.0, 0.8333, 0.2465], ["N", 1.0, 0.3333, 0.2465], ["H", 0.3333, 1.0, 0.2693], ["H", 0.1667, 0.1667, 0.2693], ["H", 0.3333, 0.5, 0.2693], ["H", 0.5, 0.8333, 0.2693], ["H", 0.6667, 0.6667, 0.2693], ["H", 0.6667, 0.1667, 0.2693], ["H", 0.8333, 0.5, 0.2693], ["H", 0.0, 0.8333, 0.2693], ["H", 1.0, 0.3333, 0.2693], ["O", 0.2682, 0.4305, 0.7219], ["O", 0.6043, 0.7288, 0.898], ["Zr", 0.581, 0.3678, 0.7492], ["O", 0.6736, 0.331, 0.9578], ["O", 0.0125, 0.1865, 0.7152], ["Zr", 0.0303, 0.8209, 0.8764], ["O", 0.181, 0.8205, 0.9604], ["Zr", 0.86, 0.1327, 0.8139], ["O", 0.4051, 0.7879, 0.839], ["O", 0.9553, 0.946, 0.8948], ["O", 0.9614, 0.6636, 0.7205], ["O", 0.2946, 0.688, 0.7221], ["O", 0.1423, 0.28, 0.7793], ["O", 0.689, 0.3296, 0.6679], ["Zr", 0.6659, 0.6603, 0.6936], ["O", 0.9827, 0.4966, 0.9589], ["O", 0.6684, 0.8366, 0.6695], ["O", 0.0016, 0.6439, 0.787], ["O", 0.5398, 0.7096, 0.721], ["O", 0.3492, 0.532, 0.8783], ["Zr", 0.106, 0.6621, 0.7498], ["O", 0.8204, 0.651, 0.9603], ["Zr", 0.0119, 0.3526, 0.9381], ["O", 0.6893, 0.0171, 0.9086], ["O", 0.1776, 0.7797, 0.8562], ["O", 0.4695, 0.0102, 0.7247], ["Zr", 0.1229, 0.1018, 0.9286], ["O", 0.1911, 0.8569, 0.7345], ["Zr", 0.299, 0.9173, 0.8228], ["Zr", 0.919, 0.4263, 0.8688], ["O", 0.0135, 0.1986, 0.9066], ["Zr", 0.8073, 0.5186, 0.9315], ["O", 0.5952, 0.6149, 0.8374], ["O", 0.3893, 0.9166, 0.7818], ["O", 0.52, 0.5277, 0.6681], ["Zr", 0.0495, 0.862, 0.7015], ["O", 0.768, 0.717, 0.7834], ["Zr", 0.1757, 0.508, 0.6917], ["O", 0.5432, 0.1833, 0.7701], ["O", 0.4042, 0.2435, 0.728], ["O", 0.1023, 0.4648, 0.9], ["Zr", 0.1519, 0.1246, 0.8103], ["Zr", 0.5397, 0.8084, 0.931], ["O", 0.6066, 0.849, 0.7797], ["O", 0.5103, 0.0014, 0.9581], ["O", 0.1131, 0.4889, 0.8467], ["Zr", 0.2358, 0.2357, 0.702], ["O", 0.8028, 0.1515, 0.6686], ["Zr", 0.1655, 0.3392, 0.8744], ["Sc", 0.9968, 0.2857, 0.7521], ["O", 0.8195, 0.1025, 0.7643], ["O", 0.3581, 0.2321, 0.7929], ["Zr", 0.3881, 0.5868, 0.7517], ["Zr", 0.3766, 0.1617, 0.8743], ["Zr", 0.5397, 0.5427, 0.8808], ["Zr", 0.6352, 0.15, 0.693], ["O", 0.3886, 0.6721, 0.9584], ["Zr", 0.5995, 0.0306, 0.7644], ["O", 0.9494, 0.0128, 0.7957], ["Zr", 0.3196, 0.0474, 0.7535], ["Zr", 0.4683, 0.8287, 0.6981], ["Zr", 0.8573, 0.0257, 0.6939], ["O", 0.6809, 0.8547, 0.9607], ["Zr", 0.322, 0.9479, 0.9338], ["O", 0.1901, 0.9705, 0.791], ["O", 0.7369, 0.9422, 0.8419], ["O", 0.173, 0.3498, 0.6681], ["O", 0.3353, 0.6719, 0.6672], ["O", 0.9436, 0.622, 0.8947], ["O", 0.3145, 0.1897, 0.6682], ["O", 0.1553, 0.0513, 0.7242], ["O", 0.2636, 0.3493, 0.8315], ["O", 0.4576, 0.0858, 0.8412], ["Sc", 0.8098, 0.8886, 0.7645], ["O", 0.8474, 0.8583, 0.719], ["O", 0.1529, 0.8424, 0.6689], ["O", 0.9948, 0.9936, 0.669], ["O", 0.1957, 0.5555, 0.7697], ["O", 0.6736, 0.9985, 0.7158], ["O", 0.2032, 0.0333, 0.847], ["O", 0.363, 0.8152, 0.9083], ["O", 0.8509, 0.224, 0.8594], ["O", 0.2961, 0.122, 0.9558], ["O", 0.0155, 0.4626, 0.7245], ["O", 0.4889, 0.1326, 0.9069], ["O", 0.9997, 0.0004, 0.9598], ["O", 0.4853, 0.4803, 0.7615], ["Zr", 0.6628, 0.1687, 0.9309], ["Zr", 0.8426, 0.0358, 0.8811], ["O", 0.7965, 0.4395, 0.8383], ["O", 0.9565, 0.3334, 0.797], ["O", 0.8257, 0.3421, 0.9102], ["O", 0.7273, 0.304, 0.7247], ["O", 0.2037, 0.9847, 0.9041], ["Zr", 0.8362, 0.6204, 0.8094], ["Sc", 0.6157, 0.2579, 0.8192], ["Sc", 0.2755, 0.677, 0.8747], ["O", 0.4979, 0.9842, 0.6666], ["O", 0.9106, 0.7595, 0.8418], ["O", 0.8322, 0.1912, 0.9585], ["O", 0.6467, 0.4313, 0.7942], ["O", 0.6704, 0.1153, 0.8073], ["O", 0.0064, 0.5024, 0.6679], ["Zr", 0.5636, 0.7759, 0.8225], ["O", 0.3961, 0.5814, 0.8], ["O", 0.2794, 0.2619, 0.8942], ["O", 0.6893, 0.5165, 0.7179], ["O", 0.1498, 0.3093, 0.9579], ["Zr", 0.848, 0.4831, 0.6982], ["Zr", 0.4574, 0.4303, 0.8088], ["Zr", 0.1654, 0.4426, 0.8068], ["O", 0.8354, 0.6628, 0.67], ["O", 0.639, 0.482, 0.9078], ["O", 0.0267, 0.1608, 0.8449], ["O", 0.498, 0.3433, 0.8502]]}, "definitions": "The barrier for holes is the channel's valence edge less the insulator's, and that for electrons is the insulator's conduction edge less the channel's. By our own rule, the glass's valence edge passes over one filled level for every 20 anions, which in oxides usually puts it 0.2 to 0.7 eV under the highest, and with nitrogen can put it further. Its conduction edge passes over up to as many empty levels that are spread over fewer than ten atoms.", "run_times": ["r²SCAN and HSE06 on the channel's crystal (4 atoms): 11 s on 16 vCPUs (Intel Xeon).", "melt, quench and vibrations of the glass with PET-MAD, 6 runs (103 atoms): 1,187 to 2,094 s each on 4 vCPUs (AMD EPYC, Intel Xeon).", "r²SCAN relaxation of the glass in the DFT code, 6 runs (103 atoms): 127 to 1,680 s each on 16 vCPUs (AMD EPYC, Intel Xeon).", "levels of the glass in the DFT code, once with HSE06 and twice with dielectric-dependent PBE0, 6 runs (103 atoms): 206 to 635 s each on 16 vCPUs (AMD EPYC, Intel Xeon).", "melt and quench of the insulator on the channel with PET-MAD, 10 runs (283 atoms): 643 to 2,051 s each on 16 vCPUs (AMD EPYC, Intel Xeon).", "r²SCAN relaxation of the stack in the DFT code, 10 runs (373 atoms): 354 to 1,559 s each on 16 vCPUs (AMD EPYC, Intel Xeon)."]}